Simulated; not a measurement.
{"formula": "Ce6Mg23Ge", "space_group": "Fm-3m", "property": "magnetic ground state among collinear orders", "method": {"name": "r²SCAN", "program": "dft", "known_error": "On compounds of Ce, Yb and the actinides in our tests, it told rightly whether a magnet has a net moment or is an antiferromagnet in 29 of 41, and gave moments to 30 of 43 that have no magnetic order. Its competing phases and elements may have used any of our builds. Put on one zero, their energies agreed within 0.13 meV per atom in nine of ten, but about one magnetic run in fifty ended in another state."}, "notes": ["The moments are spins alone, and a site's is that within a sphere whose radius is about 0.4 of its atom's shortest bond.", "The polarisation is averaged over about 0.1 eV.", "r²SCAN leaves the 4f electron of trivalent Ce at the Fermi level, which can make an insulator a metal. A partly filled 4f shell has several states in r²SCAN, and a calculation can end in one that is up to 0.1 eV per atom above the lowest.", "r²SCAN can give a metal moments that are too large, or that the real one lacks, and can choose the wrong order.", "The moment on Ce is the spin alone, without the orbital moment, which opposes the spin and is usually larger."], "caution": "Some of these results are doubtful; see the notes after them.", "structure": {"cell": {"a": 14.582}, "sites": [["Ce", "24e", 0.2947, 0, 0], ["Mg", "4a", 0, 0, 0], ["Mg", "24d", 0, 0.25, 0.25], ["Mg", "32f", 0.1222, 0.1222, 0.1222], ["Mg", "32f", 0.3284, 0.3284, 0.3284], ["Ge", "4b", 0.5, 0.5, 0.5]], "relaxed_in": "r²SCAN", "starting_structure": "a measured one from the Crystallography Open Database"}, "values": {"magnetic_order": "ferrimagnetic", "kind_of_order_is_decided_in_this_method": false, "net_moment_μB_per_formula_unit": 2.67, "magnetisation_T": 0.04, "site_moments_μB": {"Ce": [1.05, -1.04]}, "spin_polarisation_at_fermi_level_percent": 5, "list_of_orders": [{"order": "the ground state's order (spins opposed in 2/3 of the Ce–Ce pairs at 4.23 Å, none at 5.99 Å and 2/3 at 6.08 Å)", "energy_meV_per_magnetic_atom": -0.6}, {"order": "parallel spins", "energy_meV_per_magnetic_atom": 0}, {"order": "spins opposed in 2/3 of the Ce–Ce pairs at 4.23 Å, none at 5.99 Å and none at 6.08 Å", "energy_meV_per_magnetic_atom": 0.1}, {"order": "spins opposed in 1/3 of the Ce–Ce pairs at 4.23 Å, 1/3 at 5.99 Å and 1/3 at 6.08 Å", "energy_meV_per_magnetic_atom": 0.2}]}, "ground_state": {"method": "r²SCAN", "program": "dft", "energy_above_hull_meV_per_atom": 0}, "notes_on_the_results": {"notes": ["By their coarse meshes of k-points, the list's energies can be several meV off.", "The magnetic order is undecided, since the lowest states are too close to rank with confidence. One of them has a net moment of 7.6 μB per formula unit, and the values are for another. Spins are opposed in 2/3 of the Ce–Ce pairs at 4.23 Å and in none at 5.99 Å.", "This is the lowest state found from 12 collinear starts. The list's distances and energies, per Ce, are from rougher runs with fewer k-points, on the structure relaxed from parallel spins. With the full k-points, and relaxed only where that promised a gain, this state lies 0.8 meV per Ce below parallel spins. Relaxing this order promised next to no gain, so its structure is the one to which the parallel start relaxed. The list leaves out further states, from +0.5 up."]}}